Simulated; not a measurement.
{"formula": "Mg4Pt3Zn", "space_group": "I4/mmm", "property": "electric field gradients and quadrupole couplings", "method": {"name": "r²SCAN", "program": "dft", "known_error": "These runs use's own PAW data, which differ from the ground state's."}, "notes": ["The gradients are for atoms at rest. Vzz is the tensor's principal value of largest size. A coupling is the size of eQVzz/h, for the isotope's tabulated quadrupole moment Q (Stone, IAEA, INDC(NDS)-0833, 2021). A site's number counts its element's sites in the structure's order.", "Spin–orbit coupling is left out, which can move the gradients at and beside Pt. In our tests it moved some heavy elements' by next to nothing, and Bi's in Bi₂Se₃ by over half."], "caution": "Some of these results are doubtful; see the notes after them.", "structure": {"cell": {"a": 4.235, "c": 14.104}, "sites": [["Mg", "8g", 0, 0.5, 0.1291], ["Pt", "2a", 0, 0, 0], ["Pt", "4e", 0, 0, 0.2516], ["Zn", "2b", 0, 0, 0.5]], "relaxed_in": "r²SCAN", "starting_structure": "a calculated one from the Alexandria database"}, "values": {"sites": {"Mg": {"Vzz_1e21_V_per_m2": 0.47, "asymmetry": 0.06, "isotope": "25Mg", "quadrupole_coupling_size_MHz": 2.27, "highest_NQR_line_MHz": 0.68}, "Pt1": {"Vzz_1e21_V_per_m2": -1.89, "asymmetry": 0.0, "Vzz_axis": "along c"}, "Pt2": {"Vzz_1e21_V_per_m2": 15.1, "asymmetry": 0.0, "Vzz_axis": "along c"}, "Zn": {"Vzz_1e21_V_per_m2": 3.8, "asymmetry": 0.0, "isotope": "67Zn", "quadrupole_coupling_size_MHz": 11.2, "highest_NQR_line_MHz": 3.37}}}, "ground_state": {"method": "r²SCAN", "program": "dft", "energy_above_hull_meV_per_atom": 44, "magnetic_order": "none"}, "notes_on_the_results": {"notes": ["By Löwdin's projections in the DFT code, Pt1's d orbitals hold 9.47 electrons, and dxy + dx²−y² − (dxz + dyz)/2 − dz² is −0.05, with z along the axis of Vzz; Pt2's d orbitals hold 9.41 electrons, and dxy + dx²−y² − (dxz + dyz)/2 − dz² is −0.07, with z along the axis of Vzz. These counts move charge from anions to cations, so they compare only between sites with like neighbours, and to about 0.03 electron. A positive imbalance makes Vzz more positive, but uneven p orbitals, which aren't counted, often outweigh it.", "The gradient at Pt1 and Pt2 is what is left of large parts that cancel.", "At Mg and Zn, a coarser mesh of k-points may change the gradient by up to a quarter, or by 0.04 × 10²¹ V/m² where it is small.", "We haven't compared a gradient at Pt1 and Pt2 with measurement, so the known error doesn't cover it."]}, "run_times": {"this_property": ["r²SCAN single point with electric field gradients (8 atoms, 3,200 k-points): 2.9 min on 4 vCPUs (Intel Xeon).", "r²SCAN single point with electric field gradients on a coarser k-mesh as a check (8 atoms, 1,728 k-points): 24 s on 4 vCPUs (Intel Xeon).", "r²SCAN single point (8 atoms, 800 k-points): 19 s on 4 vCPUs (AMD EPYC).", "Together these used 14 vCPU-minutes."]}}